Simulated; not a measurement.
{"material": "amorphous MgO on InSb", "family": "amorphous insulators on silicon, germanium and other cubic channels", "design": {"channel": "InSb", "host": "Mg", "guest": null, "share": 0.1, "nitrogen": 0}, "what": "one periodic stack of amorphous MgO and InSb(001), with two interfaces", "formula": "In48Mg115O127Sb40", "method": "A stack is periodic, with two abrupt interfaces on InSb(001), and has no native oxide, interlayer, hydrogen or fixed charge. Both of the channel's faces end in In. The insulator has just enough extra anions to take the electrons of the faces' cut bonds. The insulator was melted and quenched between the faces by the learned potential PET-MAD, with every mass set to 25 u, under restraints that keep the channel whole, its back bonds free of anions, the anions apart and the film unpolarised. Then r²SCAN relaxed it for up to about eight steps at one k-point, with the channel's inner planes held, and lined up the two sides by the potentials at their atoms. The insulator's edges are medians over 6 cells of the glass alone, which PET-MAD quenched and r²SCAN relaxed. They are from PBE0 with 1/ε∞ of exact exchange, in one snapshot of PET-MAD's zero-point and 300 K vibrations. The channel's edges are HSE06's at r²SCAN's lattice, with the valence edge raised as spin–orbit coupling raises r²SCAN's. The code is our DFT code, but for the channel's lattice and spin–orbit shift and the glass's ε∞, which are VASP's.", "check_against_measurements": {"summary": "This method failed its check, against internal photoemission from one group on 12 channels and photoemission from seven groups on silicon. Between channels, a change in the insulator's conduction edge over the channel's valence edge was 0.68 eV off (root mean square), where 0.5 was allowed and predicting no change gives 0.70. A change of insulator was 0.69 eV off for electrons, against 0.64, and 0.87 for holes, against 0.92. Without silica, both were about twice as far off as predicting no change. Against internal photoemission, the conduction edges of insulators other than silica lay 0.5 eV too low on silicon, on average, and 0.5 eV too high on germanium. Barriers for holes were 0.7 eV too high on average, and Al₂O₃'s and HfO₂'s on silicon 0.9 to 2.3 eV too high. Nine of the alloy channels weren't compared, SiGe among them. The channel's gap, which the barrier for electrons subtracts, is unchecked, as are the density, the permittivity and the bonds.", "properties": {}}, "caveats": ["The potential feels no long-range field, and it sets where the ions near the interface end up, and so the interface's dipole. Melting eight pairs again in r²SCAN moved their mean barriers by up to 0.7 eV, and the standard errors leave that out.", "A stack has a gap if r²SCAN gives it over 0.3 eV at its one k-point. The others are averaged in, and the mean is unsound if they are the majority.", "By our own rule, a cell is partly crystallised if its cations' strongest Bragg peak is over half a perfect crystal's. Glassy ones have 0.15 to 0.4 of it, and some lie between.", "The hybrid's gaps of these glasses can miss those of real films by about 2 eV either way. Silica's is 9.9 eV against a measured 8.9 (Afanas'ev and Stesmans, 2000)."], "caution": "Some of these results are doubtful; see the notes after them.", "this_stack": {"electron_barrier_ev": 2.527, "hole_barrier_ev": 3.116, "r2scan_gap_at_one_k_point_ev": 1.006}, "mean_of_all_stacks": {"electron_barrier_ev": 2.729, "hole_barrier_ev": 2.915, "percent_with_a_gap": 90.0}, "partly_crystallised": false, "strongest_bragg_peak_of_the_cations": 0.183, "mean_atom_of_the_channel_faces": {"bonds_to_insulator_anions": 2.062, "bonds_to_insulator_cations": 0.812, "bonds_along_the_face": 0.0, "share_with_under_four_bonds": 0.125}, "largest_force_left_ev_angstrom": 0.126, "quench_ps": 14.1, "structure_from_learned_potential": {"lattice_angstrom": [[13.113, 0.0, 0.0], [0.0, 13.113, 0.0], [0.0, 0.0, 36.267]], "sites_fractional": [["In", 0.9531, 0.0125, 0.4681], ["In", 0.3121, 0.2535, 0.4559], ["In", 0.0201, 0.4541, 0.4535], ["In", 0.2712, 0.7881, 0.4397], ["In", 0.4912, 0.9644, 0.4459], ["In", 0.7773, 0.2854, 0.4574], ["In", 0.4907, 0.4895, 0.4447], ["In", 0.7936, 0.7428, 0.4582], ["Sb", 0.1543, 0.351, 0.4083], ["Sb", 0.3918, 0.1173, 0.4037], ["Sb", 0.1103, 0.9005, 0.4108], ["Sb", 0.3768, 0.6285, 0.4022], ["Sb", 0.6384, 0.3799, 0.4062], ["Sb", 0.8717, 0.1338, 0.4109], ["Sb", 0.6438, 0.8559, 0.408], ["Sb", 0.9, 0.6108, 0.4094], ["In", 0.0036, 0.2479, 0.3628], ["In", 0.2462, 0.9998, 0.3622], ["In", 0.0092, 0.7576, 0.3637], ["In", 0.2494, 0.4992, 0.3609], ["In", 0.5074, 0.254, 0.3609], ["In", 0.7477, 0.9997, 0.3631], ["In", 0.5077, 0.7541, 0.3603], ["In", 0.7595, 0.5098, 0.3614], ["Sb", 0.125, 0.125, 0.3164], ["Sb", 0.375, 0.375, 0.3164], ["Sb", 0.125, 0.625, 0.3164], ["Sb", 0.375, 0.875, 0.3164], ["Sb", 0.625, 0.125, 0.3164], ["Sb", 0.875, 0.375, 0.3164], ["Sb", 0.625, 0.625, 0.3164], ["Sb", 0.875, 0.875, 0.3164], ["In", 0.0, 0.0, 0.2712], ["In", 0.25, 0.25, 0.2712], ["In", 0.0, 0.5, 0.2712], ["In", 0.25, 0.75, 0.2712], ["In", 0.5, 0.0, 0.2712], ["In", 0.75, 0.25, 0.2712], ["In", 0.5, 0.5, 0.2712], ["In", 0.75, 0.75, 0.2712], ["Sb", 0.125, 0.375, 0.226], ["Sb", 0.375, 0.125, 0.226], ["Sb", 0.125, 0.875, 0.226], ["Sb", 0.375, 0.625, 0.226], ["Sb", 0.625, 0.375, 0.226], ["Sb", 0.875, 0.125, 0.226], ["Sb", 0.625, 0.875, 0.226], ["Sb", 0.875, 0.625, 0.226], ["In", 0.0, 0.25, 0.1808], ["In", 0.25, 0.0, 0.1808], ["In", 0.0, 0.75, 0.1808], ["In", 0.25, 0.5, 0.1808], ["In", 0.5, 0.25, 0.1808], ["In", 0.75, 0.0, 0.1808], ["In", 0.5, 0.75, 0.1808], ["In", 0.75, 0.5, 0.1808], ["Sb", 0.125, 0.125, 0.1356], ["Sb", 0.375, 0.375, 0.1356], ["Sb", 0.125, 0.625, 0.1356], ["Sb", 0.375, 0.875, 0.1356], ["Sb", 0.625, 0.125, 0.1356], ["Sb", 0.875, 0.375, 0.1356], ["Sb", 0.625, 0.625, 0.1356], ["Sb", 0.875, 0.875, 0.1356], ["In", 0.0012, 0.9974, 0.0882], ["In", 0.2468, 0.2532, 0.0917], ["In", 0.9994, 0.5046, 0.0885], ["In", 0.2417, 0.758, 0.0876], ["In", 0.4984, 0.9982, 0.0878], ["In", 0.7528, 0.2439, 0.0905], ["In", 0.5003, 0.4994, 0.0906], ["In", 0.7465, 0.7517, 0.0892], ["Sb", 0.1273, 0.3766, 0.0452], ["Sb", 0.3613, 0.1249, 0.0475], ["Sb", 0.116, 0.878, 0.0373], ["Sb", 0.3697, 0.621, 0.0463], ["Sb", 0.6379, 0.3808, 0.0496], ["Sb", 0.8572, 0.1033, 0.0448], ["Sb", 0.6232, 0.8683, 0.0395], ["Sb", 0.8756, 0.6329, 0.0453], ["In", 0.9815, 0.2473, 0.0108], ["In", 0.2108, 0.0419, 0.9964], ["In", 0.9504, 0.7814, 0.9931], ["In", 0.2825, 0.4664, 0.0008], ["In", 0.4927, 0.2676, 0.0133], ["In", 0.785, 0.9466, 0.9914], ["In", 0.5337, 0.6943, 0.0033], ["In", 0.7673, 0.4935, 0.0003], ["O", 0.4915, 0.8369, 0.7971], ["O", 0.0714, 0.8881, 0.6014], ["Mg", 0.4031, 0.1313, 0.9439], ["Mg", 0.4913, 0.7302, 0.8986], ["Mg", 0.5062, 0.2793, 0.7921], ["Mg", 0.6653, 0.6289, 0.7012], ["O", 0.4633, 0.5921, 0.5907], ["O", 0.3648, 0.3323, 0.7801], ["Mg", 0.4219, 0.6375, 0.6398], ["O", 0.3695, 0.7049, 0.7579], ["Mg", 0.6799, 0.0978, 0.5199], ["O", 0.2512, 0.5421, 0.8086], ["Mg", 0.0651, 0.8038, 0.6454], ["O", 0.8592, 0.4615, 0.6389], ["Mg", 0.9363, 0.834, 0.8482], ["O", 0.6492, 0.7638, 0.6148], ["O", 0.0674, 0.6742, 0.6131], ["Mg", 0.7341, 0.9858, 0.8247], ["O", 0.2057, 0.113, 0.5825], ["O", 0.9758, 0.9977, 0.9186], ["Mg", 0.5234, 0.9716, 0.8822], ["O", 0.2766, 0.4984, 0.9428], ["O", 0.4797, 0.3113, 0.7091], ["Mg", 0.3176, 0.6092, 0.5793], ["Mg", 0.874, 0.1603, 0.823], ["Mg", 0.836, 0.9914, 0.9071], ["Mg", 0.3988, 0.3905, 0.9328], ["Mg", 0.0809, 0.0146, 0.8809], ["O", 0.459, 0.1579, 0.6212], ["O", 0.1774, 0.1155, 0.7893], ["O", 0.4764, 0.8696, 0.705], ["Mg", 0.4335, 0.2051, 0.873], ["Mg", 0.5769, 0.5642, 0.9377], ["O", 0.1056, 0.2813, 0.5452], ["O", 0.3534, 0.9771, 0.7965], ["O", 0.378, 0.8753, 0.4719], ["O", 0.9387, 0.5597, 0.7454], ["Mg", 0.6182, 0.4976, 0.5347], ["O", 0.4182, 0.3661, 0.4796], ["O", 0.2886, 0.16, 0.5005], ["Mg", 0.1508, 0.2553, 0.5963], ["O", 0.0447, 0.934, 0.7488], ["Mg", 0.229, 0.239, 0.887], ["Mg", 0.9762, 0.351, 0.5363], ["O", 0.2534, 0.7599, 0.8264], ["O", 0.848, 0.2093, 0.6488], ["Mg", 0.7385, 0.2869, 0.7819], ["O", 0.6223, 0.3734, 0.7752], ["O", 0.6356, 0.5825, 0.986], ["Mg", 0.8494, 0.775, 0.7044], ["O", 0.7235, 0.4364, 0.8495], ["O", 0.0374, 0.7771, 0.8808], ["O", 0.6906, 0.7954, 0.4988], ["Mg", 0.5388, 0.9192, 0.5304], ["Mg", 0.4058, 0.0834, 0.5206], ["O", 0.39, 0.4959, 0.7282], ["Mg", 0.4517, 0.6326, 0.7226], ["Mg", 0.034, 0.6472, 0.7176], ["O", 0.9878, 0.4978, 0.822], ["Mg", 0.7205, 0.185, 0.6787], ["Mg", 0.3347, 0.3491, 0.7258], ["Mg", 0.495, 0.0329, 0.6585], ["Mg", 0.1356, 0.4502, 0.8266], ["Mg", 0.5212, 0.4585, 0.6018], ["O", 0.946, 0.066, 0.5956], ["O", 0.5281, 0.4458, 0.9062], ["O", 0.7828, 0.8451, 0.8401], ["Mg", 0.8792, 0.6377, 0.7858], ["Mg", 0.4611, 0.1658, 0.7243], ["O", 0.0914, 0.1438, 0.9853], ["Mg", 0.1391, 0.8402, 0.7167], ["Mg", 0.2666, 0.0545, 0.8321], ["O", 0.8975, 0.8623, 0.4751], ["Mg", 0.3424, 0.0631, 0.601], ["Mg", 0.6391, 0.3494, 0.7202], ["Mg", 0.7132, 0.4405, 0.6527], ["O", 0.7963, 0.4908, 0.9406], ["Mg", 0.8972, 0.3758, 0.9472], ["O", 0.1399, 0.5975, 0.8815], ["Mg", 0.7404, 0.7957, 0.788], ["Mg", 0.7801, 0.9114, 0.516], ["O", 0.746, 0.4338, 0.54], ["O", 0.4743, 0.6756, 0.949], ["O", 0.9724, 0.7242, 0.8141], ["O", 0.952, 0.3816, 0.7029], ["O", 0.6242, 0.637, 0.8878], ["Mg", 0.9243, 0.9136, 0.5913], ["O", 0.7341, 0.6436, 0.8067], ["Mg", 0.5665, 0.8237, 0.6564], ["O", 0.0045, 0.4436, 0.92], ["Mg", 0.9459, 0.04, 0.7337], ["O", 0.4815, 0.7857, 0.5381], ["O", 0.5046, 0.5518, 0.8108], ["O", 0.3549, 0.2569, 0.916], ["O", 0.8841, 0.3722, 0.9996], ["O", 0.8609, 0.6242, 0.8813], ["Mg", 0.6219, 0.3481, 0.8786], ["O", 0.8682, 0.8372, 0.5505], ["O", 0.7072, 0.483, 0.7056], ["Mg", 0.5033, 0.5446, 0.8646], ["Mg", 0.0994, 0.0329, 0.6068], ["O", 0.1004, 0.4741, 0.502], ["O", 0.8773, 0.3373, 0.7803], ["Mg", 0.6681, 0.1007, 0.7547], ["Mg", 0.3697, 0.8526, 0.8319], ["Mg", 0.9272, 0.5765, 0.9281], ["Mg", 0.4096, 0.4787, 0.5204], ["Mg", 0.3842, 0.8543, 0.7509], ["O", 0.119, 0.3407, 0.7849], ["O", 0.272, 0.3417, 0.5895], ["O", 0.5222, 0.5587, 0.4961], ["O", 0.7309, 0.1514, 0.8036], ["O", 0.8453, 0.0367, 0.6936], ["O", 0.4082, 0.3802, 0.9866], ["Mg", 0.7435, 0.289, 0.545], ["O", 0.8829, 0.2472, 0.5561], ["O", 0.3089, 0.1887, 0.8448], ["O", 0.9398, 0.4832, 0.5582], ["Mg", 0.111, 0.7182, 0.9201], ["Mg", 0.8293, 0.2027, 0.8952], ["Mg", 0.1708, 0.6059, 0.5101], ["Mg", 0.0042, 0.6319, 0.8548], ["Mg", 0.024, 0.1259, 0.9382], ["O", 0.5352, 0.035, 0.4955], ["Mg", 0.9328, 0.1135, 0.5402], ["O", 0.1157, 0.0801, 0.6591], ["O", 0.6631, 0.632, 0.5465], ["O", 0.6705, 0.2454, 0.4994], ["O", 0.2672, 0.9267, 0.7211], ["Mg", 0.3779, 0.4867, 0.7839], ["O", 0.5963, 0.0141, 0.8411], ["O", 0.8233, 0.6468, 0.6765], ["Mg", 0.2503, 0.0391, 0.6822], ["O", 0.2022, 0.7795, 0.6684], ["Mg", 0.9904, 0.435, 0.77], ["Mg", 0.3402, 0.8529, 0.6714], ["O", 0.9275, 0.2376, 0.9334], ["O", 0.3916, 0.6274, 0.8816], ["Mg", 0.2764, 0.0457, 0.756], ["O", 0.4273, 0.983, 0.5653], ["Mg", 0.8537, 0.5054, 0.5132], ["Mg", 0.2647, 0.6299, 0.8536], ["O", 0.3096, 0.1441, 0.7165], ["Mg", 0.6515, 0.506, 0.8027], ["Mg", 0.5174, 0.2553, 0.6584], ["Mg", 0.1347, 0.2201, 0.6818], ["O", 0.6715, 0.9413, 0.7703], ["Mg", 0.7477, 0.9473, 0.6684], ["Mg", 0.874, 0.4015, 0.8329], ["O", 0.1037, 0.1616, 0.8935], ["O", 0.1595, 0.3655, 0.8717], ["O", 0.8655, 0.6532, 0.5054], ["O", 0.5067, 0.3986, 0.552], ["O", 0.906, 0.2741, 0.8569], ["Mg", 0.6915, 0.9001, 0.5977], ["Mg", 0.0253, 0.2992, 0.8891], ["O", 0.9547, 0.1121, 0.7827], ["Mg", 0.0625, 0.0151, 0.7927], ["O", 0.8242, 0.0541, 0.5072], ["O", 0.0656, 0.56, 0.6757], ["O", 0.8551, 0.648, 0.5952], ["Mg", 0.504, 0.6923, 0.7885], ["Mg", 0.9536, 0.1073, 0.662], ["Mg", 0.1629, 0.1466, 0.5282], ["O", 0.3489, 0.9894, 0.6475], ["Mg", 0.0888, 0.4172, 0.6814], ["Mg", 0.7854, 0.7103, 0.5479], ["O", 0.6515, 0.3129, 0.6644], ["Mg", 0.9266, 0.3345, 0.6489], ["O", 0.4728, 0.1904, 0.5477], ["Mg", 0.525, 0.2879, 0.5128], ["O", 0.0725, 0.7014, 0.5352], ["O", 0.4308, 0.7837, 0.6355], ["O", 0.1219, 0.7235, 0.7508], ["O", 0.8105, 0.0728, 0.8637], ["O", 0.2787, 0.5243, 0.5384], ["O", 0.5746, 0.1226, 0.6913], ["Mg", 1.0, 0.8024, 0.7699], ["Mg", 0.5583, 0.1048, 0.5832], ["Mg", 0.8583, 0.5057, 0.7037], ["O", 0.6146, 0.9665, 0.6375], ["Mg", 0.5774, 0.7004, 0.5116], ["O", 0.3014, 0.0197, 0.9502], ["Mg", 0.7845, 0.7341, 0.6329], ["O", 0.0375, 0.94, 0.8352], ["Mg", 0.1742, 0.6367, 0.6506], ["O", 0.0045, 0.6785, 0.9554], ["O", 0.0455, 0.0688, 0.51], ["O", 0.6584, 0.5064, 0.6097], ["O", 0.5259, 0.1699, 0.9723], ["Mg", 0.1435, 0.8352, 0.8496], ["Mg", 0.7496, 0.53, 0.8908], ["Mg", 0.476, 0.4518, 0.6863], ["Mg", 0.195, 0.4007, 0.5413], ["Mg", 0.7483, 0.7028, 0.8569], ["O", 0.2854, 0.7562, 0.5676], ["Mg", 0.4121, 0.2816, 0.5853], ["Mg", 0.1394, 0.7732, 0.5757], ["Mg", 0.2486, 0.2628, 0.8027], ["O", 0.8554, 0.7719, 0.7566], ["Mg", 0.8902, 0.2675, 0.729], ["O", 0.2482, 0.7648, 0.9291], ["Mg", 0.2921, 0.4104, 0.6376], ["O", 0.5887, 0.6913, 0.7434], ["O", 0.5216, 0.5952, 0.6764], ["O", 0.6997, 0.8173, 0.6914], ["Mg", 0.6244, 0.1306, 0.9359], ["O", 0.0706, 0.3024, 0.6406], ["O", 0.524, 0.1318, 0.7709], ["Mg", 0.9434, 0.5956, 0.6413], ["O", 0.7284, 0.016, 0.9431], ["O", 0.2562, 0.6998, 0.4854], ["Mg", 0.3455, 0.78, 0.5156], ["O", 0.6856, 0.2261, 0.8996], ["Mg", 0.2356, 0.6763, 0.7802], ["Mg", 0.8268, 0.1682, 0.5982], ["Mg", 0.4088, 0.8313, 0.585], ["Mg", 0.3296, 0.6419, 0.9324], ["Mg", 0.0645, 0.2088, 0.7686], ["O", 0.2254, 0.3531, 0.6865], ["O", 0.2245, 0.9545, 0.8698], ["O", 0.443, 0.381, 0.637], ["Mg", 0.9887, 0.6191, 0.5685], ["O", 0.6652, 0.9668, 0.5514], ["O", 0.7419, 0.2285, 0.7306], ["Mg", 0.6025, 0.6421, 0.5937], ["O", 0.0149, 0.1794, 0.7162], ["O", 0.8218, 0.8816, 0.6278], ["O", 0.9961, 0.7804, 0.6916], ["O", 0.8953, 0.3825, 0.4826], ["Mg", 0.8046, 0.5003, 0.5876], ["Mg", 0.9608, 0.773, 0.5122], ["Mg", 0.298, 0.9001, 0.9149], ["O", 0.4325, 0.8604, 0.8841], ["O", 0.2899, 0.5635, 0.6324], ["Mg", 0.6025, 0.843, 0.7329], ["Mg", 0.1487, 0.4737, 0.9101], ["Mg", 0.5193, 0.9896, 0.7957], ["Mg", 0.6459, 0.1534, 0.8509], ["O", 0.6915, 0.1699, 0.5736], ["O", 0.499, 0.0972, 0.9039], ["O", 0.542, 0.2647, 0.8444]]}, "structure_after_r2scan": {"lattice_angstrom": [[13.113, 0.0, 0.0], [0.0, 13.113, 0.0], [0.0, 0.0, 36.267]], "sites_fractional": [["In", 0.9418, 0.0174, 0.4677], ["In", 0.3054, 0.2578, 0.4555], ["In", 0.0137, 0.458, 0.4531], ["In", 0.2675, 0.7877, 0.438], ["In", 0.485, 0.9678, 0.4458], ["In", 0.7694, 0.2897, 0.4586], ["In", 0.4841, 0.4924, 0.4451], ["In", 0.788, 0.7453, 0.4572], ["Sb", 0.1489, 0.353, 0.4082], ["Sb", 0.3888, 0.1216, 0.4035], ["Sb", 0.1079, 0.9025, 0.4101], ["Sb", 0.3736, 0.6296, 0.4009], ["Sb", 0.6349, 0.3849, 0.4069], ["Sb", 0.8648, 0.1395, 0.4106], ["Sb", 0.6397, 0.8603, 0.4079], ["Sb", 0.8978, 0.6136, 0.4091], ["In", 0.0019, 0.2467, 0.363], ["In", 0.2465, 0.0002, 0.3623], ["In", 0.0092, 0.7577, 0.3637], ["In", 0.247, 0.4975, 0.3609], ["In", 0.5088, 0.2551, 0.3613], ["In", 0.7475, 0.0011, 0.3633], ["In", 0.508, 0.7544, 0.3602], ["In", 0.7595, 0.5103, 0.3615], ["Sb", 0.125, 0.125, 0.3164], ["Sb", 0.375, 0.375, 0.3164], ["Sb", 0.125, 0.625, 0.3164], ["Sb", 0.375, 0.875, 0.3164], ["Sb", 0.625, 0.125, 0.3164], ["Sb", 0.875, 0.375, 0.3164], ["Sb", 0.625, 0.625, 0.3164], ["Sb", 0.875, 0.875, 0.3164], ["In", 0.0, 0.0, 0.2712], ["In", 0.25, 0.25, 0.2712], ["In", 0.0, 0.5, 0.2712], ["In", 0.25, 0.75, 0.2712], ["In", 0.5, 0.0, 0.2712], ["In", 0.75, 0.25, 0.2712], ["In", 0.5, 0.5, 0.2712], ["In", 0.75, 0.75, 0.2712], ["Sb", 0.125, 0.375, 0.226], ["Sb", 0.375, 0.125, 0.226], ["Sb", 0.125, 0.875, 0.226], ["Sb", 0.375, 0.625, 0.226], ["Sb", 0.625, 0.375, 0.226], ["Sb", 0.875, 0.125, 0.226], ["Sb", 0.625, 0.875, 0.226], ["Sb", 0.875, 0.625, 0.226], ["In", 0.0, 0.25, 0.1808], ["In", 0.25, 0.0, 0.1808], ["In", 0.0, 0.75, 0.1808], ["In", 0.25, 0.5, 0.1808], ["In", 0.5, 0.25, 0.1808], ["In", 0.75, 0.0, 0.1808], ["In", 0.5, 0.75, 0.1808], ["In", 0.75, 0.5, 0.1808], ["Sb", 0.125, 0.125, 0.1356], ["Sb", 0.375, 0.375, 0.1356], ["Sb", 0.125, 0.625, 0.1356], ["Sb", 0.375, 0.875, 0.1356], ["Sb", 0.625, 0.125, 0.1356], ["Sb", 0.875, 0.375, 0.1356], ["Sb", 0.625, 0.625, 0.1356], ["Sb", 0.875, 0.875, 0.1356], ["In", 0.0022, 0.993, 0.089], ["In", 0.2438, 0.2564, 0.0921], ["In", 0.9981, 0.5041, 0.0901], ["In", 0.2461, 0.7558, 0.089], ["In", 0.4927, 0.0033, 0.0889], ["In", 0.7471, 0.251, 0.0915], ["In", 0.4988, 0.5009, 0.091], ["In", 0.7446, 0.7577, 0.0899], ["Sb", 0.1273, 0.3824, 0.045], ["Sb", 0.356, 0.1274, 0.0471], ["Sb", 0.1283, 0.8813, 0.0377], ["Sb", 0.3691, 0.6216, 0.0455], ["Sb", 0.6323, 0.3823, 0.0477], ["Sb", 0.8625, 0.1155, 0.0467], ["Sb", 0.6115, 0.8695, 0.0396], ["Sb", 0.8645, 0.624, 0.0462], ["In", 0.9819, 0.2591, 0.0098], ["In", 0.2083, 0.0523, 0.9945], ["In", 0.0083, 0.7278, 0.0044], ["In", 0.2792, 0.471, 0.9991], ["In", 0.4837, 0.2709, 0.0121], ["In", 0.7233, 0.0158, 0.9994], ["In", 0.5262, 0.6967, 0.0008], ["In", 0.7566, 0.4932, 0.9971], ["O", 0.4783, 0.8423, 0.7969], ["O", 0.0613, 0.8926, 0.6007], ["Mg", 0.3961, 0.1381, 0.9429], ["Mg", 0.4823, 0.7378, 0.8965], ["Mg", 0.4944, 0.2872, 0.7901], ["Mg", 0.6535, 0.6348, 0.7004], ["O", 0.453, 0.5965, 0.5897], ["O", 0.3519, 0.3377, 0.7798], ["Mg", 0.4113, 0.6423, 0.6391], ["O", 0.3578, 0.7128, 0.7554], ["Mg", 0.6709, 0.1013, 0.5203], ["O", 0.2404, 0.5485, 0.8067], ["Mg", 0.0551, 0.8082, 0.6448], ["O", 0.8481, 0.4655, 0.6374], ["Mg", 0.9254, 0.8393, 0.8481], ["O", 0.6382, 0.7691, 0.6136], ["O", 0.0583, 0.6789, 0.6122], ["Mg", 0.7255, 0.9891, 0.8276], ["O", 0.1947, 0.1173, 0.5816], ["O", 0.9725, 0.0002, 0.9219], ["Mg", 0.5091, 0.9805, 0.8812], ["O", 0.2698, 0.5034, 0.9414], ["O", 0.4686, 0.3153, 0.7093], ["Mg", 0.3072, 0.614, 0.5788], ["Mg", 0.865, 0.1619, 0.8235], ["Mg", 0.833, 0.0028, 0.9114], ["Mg", 0.3906, 0.3971, 0.9311], ["Mg", 0.071, 0.0171, 0.8819], ["O", 0.4452, 0.163, 0.6211], ["O", 0.1659, 0.1214, 0.7888], ["O", 0.4674, 0.8845, 0.7033], ["Mg", 0.4204, 0.2149, 0.8716], ["Mg", 0.5682, 0.5708, 0.9351], ["O", 0.0951, 0.2864, 0.5443], ["O", 0.3421, 0.9844, 0.7956], ["O", 0.3724, 0.8755, 0.4697], ["O", 0.928, 0.5659, 0.7446], ["Mg", 0.6107, 0.5031, 0.5353], ["O", 0.4114, 0.3702, 0.479], ["O", 0.279, 0.1645, 0.4996], ["Mg", 0.1397, 0.2598, 0.5957], ["O", 0.0347, 0.9396, 0.7487], ["Mg", 0.2185, 0.2433, 0.887], ["Mg", 0.9642, 0.3531, 0.5366], ["O", 0.2418, 0.7658, 0.825], ["O", 0.8371, 0.212, 0.6485], ["Mg", 0.7289, 0.2919, 0.7815], ["O", 0.6125, 0.3789, 0.7742], ["O", 0.6312, 0.5898, 0.9828], ["Mg", 0.8388, 0.7821, 0.7033], ["O", 0.7136, 0.4429, 0.8474], ["O", 0.0278, 0.7812, 0.8804], ["O", 0.6826, 0.7989, 0.496], ["Mg", 0.5274, 0.9251, 0.5305], ["Mg", 0.3957, 0.0896, 0.5209], ["O", 0.3787, 0.5001, 0.7274], ["Mg", 0.4402, 0.6361, 0.7215], ["Mg", 0.0229, 0.653, 0.7166], ["O", 0.978, 0.5031, 0.8211], ["Mg", 0.7078, 0.1914, 0.6783], ["Mg", 0.3226, 0.3518, 0.7253], ["Mg", 0.4825, 0.0339, 0.6598], ["Mg", 0.1256, 0.4567, 0.8255], ["Mg", 0.5102, 0.4627, 0.6016], ["O", 0.9358, 0.0691, 0.5937], ["O", 0.518, 0.4524, 0.9041], ["O", 0.7721, 0.8482, 0.8395], ["Mg", 0.8673, 0.6441, 0.7845], ["Mg", 0.4522, 0.1693, 0.7243], ["O", 0.0887, 0.1529, 0.9846], ["Mg", 0.1283, 0.8457, 0.7161], ["Mg", 0.2551, 0.0602, 0.8314], ["O", 0.8918, 0.8657, 0.4732], ["Mg", 0.331, 0.0682, 0.6009], ["Mg", 0.6291, 0.3552, 0.7197], ["Mg", 0.702, 0.4471, 0.6517], ["O", 0.7897, 0.4914, 0.9386], ["Mg", 0.8886, 0.3759, 0.9459], ["O", 0.1308, 0.5995, 0.8793], ["Mg", 0.7296, 0.803, 0.7871], ["Mg", 0.7702, 0.9144, 0.5149], ["O", 0.7382, 0.4376, 0.5382], ["O", 0.4666, 0.6817, 0.947], ["O", 0.96, 0.7306, 0.8134], ["O", 0.94, 0.3871, 0.7018], ["O", 0.6156, 0.6424, 0.8861], ["Mg", 0.9143, 0.9173, 0.5904], ["O", 0.7231, 0.6486, 0.8051], ["Mg", 0.5561, 0.8305, 0.655], ["O", 0.9977, 0.4407, 0.9186], ["Mg", 0.935, 0.0447, 0.7338], ["O", 0.4722, 0.7909, 0.5372], ["O", 0.4935, 0.5579, 0.8089], ["O", 0.3447, 0.2632, 0.9159], ["O", 0.8789, 0.3776, 0.9984], ["O", 0.853, 0.6276, 0.8805], ["Mg", 0.6104, 0.3572, 0.8751], ["O", 0.8606, 0.8415, 0.5488], ["O", 0.6964, 0.4892, 0.7048], ["Mg", 0.4935, 0.552, 0.8625], ["Mg", 0.0882, 0.0377, 0.6065], ["O", 0.0949, 0.4795, 0.5005], ["O", 0.8667, 0.3448, 0.7789], ["Mg", 0.6611, 0.104, 0.7557], ["Mg", 0.357, 0.8598, 0.831], ["Mg", 0.9225, 0.5738, 0.9258], ["Mg", 0.4017, 0.4835, 0.5207], ["Mg", 0.3735, 0.8626, 0.7499], ["O", 0.1076, 0.3466, 0.7838], ["O", 0.2605, 0.3471, 0.5886], ["O", 0.5142, 0.563, 0.4957], ["O", 0.7225, 0.1569, 0.8044], ["O", 0.836, 0.0378, 0.6935], ["O", 0.4045, 0.3853, 0.9847], ["Mg", 0.7312, 0.2932, 0.5459], ["O", 0.8705, 0.2494, 0.5552], ["O", 0.2962, 0.194, 0.8445], ["O", 0.9321, 0.488, 0.5569], ["Mg", 0.1065, 0.718, 0.917], ["Mg", 0.8175, 0.2091, 0.8935], ["Mg", 0.1631, 0.6111, 0.5094], ["Mg", 0.9942, 0.6362, 0.8529], ["Mg", 0.0171, 0.1319, 0.9387], ["O", 0.5238, 0.0399, 0.4951], ["Mg", 0.9226, 0.1162, 0.5395], ["O", 0.1049, 0.0856, 0.6585], ["O", 0.655, 0.6384, 0.5457], ["O", 0.6614, 0.2486, 0.4996], ["O", 0.2559, 0.9321, 0.7204], ["Mg", 0.3657, 0.4913, 0.7827], ["O", 0.5865, 0.0193, 0.8409], ["O", 0.8133, 0.6521, 0.6754], ["Mg", 0.2397, 0.0444, 0.6817], ["O", 0.1916, 0.7839, 0.6677], ["Mg", 0.9802, 0.4414, 0.7691], ["Mg", 0.3287, 0.8576, 0.671], ["O", 0.9138, 0.2367, 0.933], ["O", 0.3825, 0.6352, 0.8796], ["Mg", 0.2641, 0.0517, 0.7553], ["O", 0.4157, 0.9875, 0.5647], ["Mg", 0.8469, 0.5097, 0.512], ["Mg", 0.2554, 0.6352, 0.8515], ["O", 0.3001, 0.149, 0.716], ["Mg", 0.6409, 0.5128, 0.8004], ["Mg", 0.5059, 0.2582, 0.6586], ["Mg", 0.123, 0.2253, 0.6813], ["O", 0.6601, 0.946, 0.7699], ["Mg", 0.7369, 0.9537, 0.6671], ["Mg", 0.8642, 0.4066, 0.8312], ["O", 0.0934, 0.1662, 0.8934], ["O", 0.1519, 0.369, 0.8699], ["O", 0.8572, 0.6577, 0.504], ["O", 0.499, 0.4034, 0.5516], ["O", 0.8962, 0.2797, 0.8557], ["Mg", 0.6807, 0.9053, 0.5967], ["Mg", 0.0164, 0.3033, 0.8875], ["O", 0.9439, 0.1168, 0.7825], ["Mg", 0.0517, 0.0202, 0.7928], ["O", 0.8143, 0.0573, 0.5058], ["O", 0.0543, 0.565, 0.6748], ["O", 0.8457, 0.6528, 0.5942], ["Mg", 0.4913, 0.6992, 0.787], ["Mg", 0.9433, 0.1119, 0.6632], ["Mg", 0.1526, 0.1519, 0.5277], ["O", 0.3362, 0.9929, 0.6466], ["Mg", 0.0777, 0.4223, 0.6808], ["Mg", 0.7785, 0.7141, 0.5473], ["O", 0.6397, 0.3195, 0.6637], ["Mg", 0.9147, 0.3385, 0.6484], ["O", 0.4631, 0.1954, 0.5479], ["Mg", 0.5164, 0.2923, 0.5133], ["O", 0.0642, 0.706, 0.5342], ["O", 0.4203, 0.7882, 0.6351], ["O", 0.1095, 0.729, 0.7501], ["O", 0.8077, 0.0735, 0.8653], ["O", 0.2698, 0.5286, 0.5377], ["O", 0.5627, 0.1289, 0.6898], ["Mg", 0.9881, 0.8079, 0.7691], ["Mg", 0.5471, 0.11, 0.5846], ["Mg", 0.8469, 0.5116, 0.7035], ["O", 0.6025, 0.9737, 0.6355], ["Mg", 0.5695, 0.706, 0.5108], ["O", 0.2962, 0.0254, 0.9485], ["Mg", 0.7737, 0.7398, 0.6319], ["O", 0.0258, 0.9466, 0.8357], ["Mg", 0.1639, 0.6412, 0.6501], ["O", 0.0141, 0.6617, 0.9546], ["O", 0.0359, 0.0731, 0.509], ["O", 0.6485, 0.5099, 0.6075], ["O", 0.5226, 0.1699, 0.9721], ["Mg", 0.1323, 0.8409, 0.8485], ["Mg", 0.7413, 0.5334, 0.8892], ["Mg", 0.4644, 0.4545, 0.6857], ["Mg", 0.184, 0.4063, 0.5411], ["Mg", 0.7392, 0.7058, 0.8553], ["O", 0.2756, 0.7607, 0.5662], ["Mg", 0.4006, 0.2855, 0.586], ["Mg", 0.1299, 0.7784, 0.575], ["Mg", 0.236, 0.269, 0.8027], ["O", 0.8438, 0.7781, 0.7555], ["Mg", 0.879, 0.2738, 0.7283], ["O", 0.2399, 0.7687, 0.9286], ["Mg", 0.2804, 0.4152, 0.637], ["O", 0.575, 0.6984, 0.7417], ["O", 0.5107, 0.5978, 0.6753], ["O", 0.6884, 0.823, 0.6897], ["Mg", 0.6124, 0.1458, 0.9316], ["O", 0.0591, 0.3074, 0.6397], ["O", 0.517, 0.1378, 0.7709], ["Mg", 0.9319, 0.6, 0.6407], ["O", 0.7168, 0.0369, 0.9437], ["O", 0.2497, 0.7025, 0.4841], ["Mg", 0.3369, 0.7841, 0.5147], ["O", 0.6747, 0.2362, 0.8956], ["Mg", 0.2252, 0.6833, 0.7784], ["Mg", 0.8171, 0.1693, 0.598], ["Mg", 0.3977, 0.8365, 0.5846], ["Mg", 0.3226, 0.6471, 0.9307], ["Mg", 0.0525, 0.2144, 0.7682], ["O", 0.2143, 0.3573, 0.6857], ["O", 0.2148, 0.9587, 0.869], ["O", 0.4313, 0.3844, 0.6363], ["Mg", 0.9805, 0.6239, 0.568], ["O", 0.6567, 0.9681, 0.5497], ["O", 0.7314, 0.2325, 0.7303], ["Mg", 0.5924, 0.6471, 0.5927], ["O", 0.0028, 0.1842, 0.7156], ["O", 0.8103, 0.8872, 0.6264], ["O", 0.9851, 0.7866, 0.6906], ["O", 0.8893, 0.3855, 0.4817], ["Mg", 0.7963, 0.505, 0.5866], ["Mg", 0.9529, 0.7777, 0.5113], ["Mg", 0.2883, 0.9043, 0.914], ["O", 0.4214, 0.8677, 0.8834], ["O", 0.2793, 0.5681, 0.6315], ["Mg", 0.5923, 0.8498, 0.7312], ["Mg", 0.1412, 0.4766, 0.9086], ["Mg", 0.5111, 0.9934, 0.7949], ["Mg", 0.6278, 0.1622, 0.8479], ["O", 0.6809, 0.172, 0.5738], ["O", 0.4892, 0.1085, 0.9016], ["O", 0.5268, 0.2741, 0.8424]]}, "definitions": "The barrier for holes is the channel's valence edge less the insulator's, and that for electrons is the insulator's conduction edge less the channel's. By our own rule, the glass's valence edge passes over one filled level for every 20 anions, which in oxides usually puts it 0.2 to 0.7 eV under the highest, and with nitrogen can put it further. Its conduction edge passes over up to as many empty levels that are spread over fewer than ten atoms.", "notes_on_the_results": {"caveats": ["The channel has next to no gap in this calculation, and any that the real one has would lower the barrier for electrons."]}, "run_times": ["r²SCAN and HSE06 on the channel's crystal in our DFT code (8 atoms): 59 s on 16 vCPUs (AMD EPYC).", "melt, quench and vibrations of the glass with PET-MAD, 6 runs (132 atoms): 2,167 to 2,276 s each on 4 vCPUs (AMD EPYC).", "r²SCAN relaxation of the glass in our DFT code, 6 runs (132 atoms): 111 to 925 s each on 16 vCPUs (AMD EPYC, Intel Xeon).", "levels of the glass in our DFT code, once with HSE06 and twice with dielectric-dependent PBE0, 6 runs (132 atoms): 323 to 548 s each on 16 vCPUs (AMD EPYC).", "melt and quench of the insulator on the channel with PET-MAD, 10 runs (330 atoms): 804 to 3,514 s each on 16 vCPUs (AMD EPYC, Intel Xeon).", "r²SCAN relaxation of the stack in our DFT code, 10 runs (330 atoms): 360 to 1,215 s each on 16 vCPUs (AMD EPYC, Intel Xeon)."]}